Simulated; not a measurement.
{"property": "adsorption energy", "adsorbate": "H", "adsorbate_name": "hydrogen atom", "adsorbate_formula": "H", "surface": "bare amorphous InGaZnO₄", "series": ["Adsorption of single atoms on bare amorphous InGaZnO₄, changing the element"], "definition": "The energy of the slab with one adsorbate, less those of the relaxed clean slab and the free adsorbate, so that a negative one means binding. It has no zero-point, thermal or spin–orbit term.", "method": "Plane-wave PAW DFT, with a dipole correction and Gaussian smearing of 0.01 eV, extrapolated to none. r²SCAN+rVV10 relaxed the slabs at a cutoff of 570 eV with the Γ point. rev-vdW-DF2, RPBE-D3 and HSE06-D3 are self-consistent single points on those structures, at 510 eV. D3 is the dftd3 library's, with zero damping for RPBE and Becke–Johnson damping for HSE06. The free adsorbate is in a box, at Γ. The DFT code's cutoffs are the middle of a smooth edge, and its single points have its search for lower electronic states. Its runs with the adsorbate are spin-polarised, with the total moment held. This state may have a partly filled band, so it and the clean slab also had single points with a Γ-centred 3×3 mesh, with a free moment, which ended at 0.0 μB. Those raise its energy in r²SCAN+rVV10 by 0.29 eV (9% of the first value), and give the values here. A rise from filling a band belongs to this coverage, and would be smaller for a more dilute adsorbate. The structures were relaxed on the first mesh, from which the levels, moments and other properties come too. The lowest few structures were ranked again on the denser mesh, which gives the other relaxed structures' energies.", "slab": "The slab was cut from a glass that the learned potential PET-MAD-S 1.6 quenched from the melt, and that r²SCAN+rVV10 relaxed to zero stress. Its lower part is held, and carries three split water molecules. That potential placed the water, and annealed the slab, and r²SCAN+rVV10 then chose among several forms. Its cell has 51 O, 12 Zn, 12 In, 12 Ga and 6 H, and one adsorbate on one side, which is 0.86 per nm².", "search": "The learned potential PET-MAD with D3 proposed poses from 64 starts and 8 further moves. DFT took a few steps in 10 trials, and went on to relax 2. The search didn't look for reactions with the surface or for sites beneath it, which may lie lower. Starts were put in contact, so a barrier may lie between the gas and a structure here.", "known_errors": "Against 25 measured energies of small molecules on bare MgO, TiO₂ and ZnO, r²SCAN+rVV10 passed our check. It missed them by 0.12 eV on average (20% of their mean), always binding too strongly, and changes between like cases by 0.08 eV (23%). The other methods' errors in the energies were 9% in rev-vdW-DF2, 17% in RPBE-D3, 24% in HSE06-D3 and 19% in ωB97M-V. None of those adsorbates was a radical or a reactive fragment, so this case counts as unchecked. In 76 adsorptions of molecules on silicon and, less often, its oxide and nitride, mostly weak ones, the mean differences from our values corrected to CCSD(T) were 8% (0.05 eV) for r²SCAN+rVV10, 10% for rev-vdW-DF2, 12% for ωB97M-V, 15% for RPBE-D3 and 17% for HSE06-D3. In 70 random cases, two searches that were at least as thorough as this one differed by over 0.05 eV in five (by up to 1.2 eV, or about 50%), and in a sixth only one of them found a minimum with the molecule whole. So a lower structure is missed in a few per cent or more. In 25 cases, 1.3 to 2 times the area moved the energy by 0.02 eV on average (1%), and 0.19 at most. In 27 cases on nine crystalline faces, a slab half as thick again moved it by 0.01 eV on average (1%) and 0.08 at most, but on rutile TiO₂(110) the thickness moved it by up to 0.3 eV (12%). ", "notes": ["This is one patch of 1.2 nm² of one glass, whose sites differ from each other and from other patches'."], "doubts": ["Some of these results are doubtful; see the notes after them."], "adsorption_energy_eV": {"r²SCAN+rVV10": -2.91, "rev-vdW-DF2": -3.16, "RPBE-D3": -2.88, "HSE06-D3": null}, "why_null": {"HSE06-D3": "It was run only on the first mesh, which is too coarse for this state."}, "agreement": "The 3 functionals agree on the sign. They span 0.28 eV, or 10% of r²SCAN+rVV10's value.", "the_same_from_half_of_H2_eV": {"r²SCAN+rVV10": -0.58, "rev-vdW-DF2": -0.74, "RPBE-D3": -0.59, "HSE06-D3": null}, "energy_from_the_free_adsorbate_on_the_first_mesh_which_is_too_coarse_eV": {"r²SCAN+rVV10": -3.2, "rev-vdW-DF2": -3.45, "RPBE-D3": -3.16, "HSE06-D3": -3.02}, "in_r²SCAN+rVV10": {"geometry": {"about": "A bond here is a distance within 0.4 Å of the sum of two covalent radii, or 0.3 Å with H.", "binding": "It is bonded to 1 O of the surface.", "bonds_to_the_surface": {"adsorbate H to surface O (which had bonds to 1 Ga and 1 In)": {"ang": [0.98], "bond_index_ICOBI": [0.74]}}, "height_of_its_lowest_H_over_the_outermost_O_ang": -0.22, "largest_move_in_the_slab_but_for_H_ang": {"O": 0.35}, "shortest_distance_to_its_periodic_images_ang": 10.76}, "parts_of_the_energy_on_the_first_mesh_eV": {"straining_the_slab": 0.92, "joining_the_two_in_those_shapes": -4.12}, "rVV10's_term_within_the_whole_eV": -0.08, "bader_charges_e": {"net_on_the_adsorbate's_atoms": 0.62, "at_its_closest_bonds_before_and_after": {"surface O (which had bonds to 1 Ga and 1 In)": [-1.18, -1.24]}}, "shift_of_the_vacuum_level_on_adsorption_eV": -0.89, "moments_muB": {"free_adsorbate": 1.0, "clean_slab": 0.0, "slab_with_the_adsorbate": 1.0, "of_which_on_the_adsorbate_by_hirshfeld": 0.0, "largest_on_an_atom_of_the_slab": {"In": 0.05}}, "vibrations": {"about": "Harmonic and unscaled. The slab is fixed. Modes against the surface are rough, and those under 100 cm⁻¹ aren't listed.", "adsorbed_per_cm": [3323, 1044, 742], "change_of_zero_point_energy_on_adsorption_eV": 0.32}, "other_relaxed_structures": [{"binding": "It is bonded to 1 O of the surface.", "closest_bonds": ["adsorbate H to surface O (which had bonds to 1 Ga and 1 In), 0.96 Å"], "energy_from_the_same_zero_eV": -2.78}], "structure": {"about": "In Å, from the slab's nearest atom, with z along the outward normal.", "cell_ang": [[10.829, 0.0, 0.0], [0.318, 10.751, 0.0], [0.0, 0.0, 28.0]], "adsorbate": ["H -0.66 -0.69 -0.22"], "nearest_atoms_of_the_slab": ["O 0.00 0.00 0.00", "O -1.72 -1.59 -1.63", "Ga -0.42 1.43 -1.16", "In 1.73 -0.60 -1.12", "O -2.29 1.34 -1.32", "O 0.92 -2.20 -2.05", "Ga -2.89 -0.23 -2.13", "O 0.97 1.08 -2.31", "Zn -2.07 -3.45 -1.70", "In -0.49 -1.61 -3.55", "O -0.64 3.18 -0.64"]}}, "orbital_levels_from_the_vacuum_eV": {"about": "A thin slab's edges differ from a thick crystal's, and may be those of either face. An empty level within 1.2 eV of the vacuum is left out.", "r²SCAN+rVV10": {"clean_slab_over_the_whole_zone": {"highest_filled": -7.22, "lowest_empty": -5.28}, "free_adsorbate": {"highest_filled": -7.98}, "with_the_adsorbate_on_the_mesh": {"highest_filled": -4.82, "lowest_empty": -4.76, "shares_of_those_on_the_adsorbate": [0.01, 0.01]}}, "HSE06": {"clean_slab_over_the_whole_zone": {"highest_filled": -8.01, "lowest_empty": -4.99}, "free_adsorbate": {"highest_filled": -8.71}, "with_the_adsorbate_on_the_mesh": {"highest_filled": -4.64, "lowest_empty": -4.41, "shares_of_those_on_the_adsorbate": [0.01, 0.01]}}}, "notes_on_the_results": {"doubts": ["In HSE06, the DFT code gave the warning gap_may_close for the slab with the adsorbate.", "Its unpaired spin is spread over the slab in r²SCAN+rVV10. A self-trapped state, which could be lower, above all in a hybrid, wasn't searched for.", "With the adsorbate the slab has little or no gap in r²SCAN+rVV10, so the energy may depend more than usual on the cell, the mesh and the functional."]}, "runs_below": "They are those on the slab with its adsorbate, and any that ran out of memory. The references' had like inputs, and are left out with their warnings. The first steps were stopped after six on purpose, which the DFT code can call a failure.", "run_times": ["search for poses with the learned potential PET-MAD-S 1.6.0 and D3 (94 atoms): 644 s on 16 vCPUs (AMD EPYC).", "r²SCAN+rVV10 first steps from several poses in the DFT code, 3 runs (94 atoms): 255 to 451 s each on 8 vCPUs (AMD EPYC).", "r²SCAN+rVV10 relaxation (94 atoms): 136 s on 8 vCPUs (AMD EPYC).", "r²SCAN+rVV10 forces at displaced structures, for vibrations, in the DFT code (94 atoms): 310 s on 8 vCPUs (AMD EPYC).", "r²SCAN+rVV10 single point, 2 runs (94 atoms): 139 to 256 s each on 8 vCPUs (AMD EPYC).", "rev-vdW-DF2 and RPBE single points (94 atoms): 175 s on 8 vCPUs (AMD EPYC).", "HSE06 single point (94 atoms): 19 s on one H200.", "r²SCAN+rVV10 single point, 2 runs (94 atoms): 306 to 376 s each on 16 vCPUs (AMD EPYC).", "rev-vdW-DF2 single point (94 atoms): 223 s on 16 vCPUs (Intel Xeon).", "RPBE single point (94 atoms): 180 s on 16 vCPUs (Intel Xeon)."]}